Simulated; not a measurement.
{"formula": "Mg2NbN3", "space_group": "C2/c", "property": "point defect", "of": {"defect": "Ti on Nb's site"}, "method": {"name": "HSE06 supercell at one k-point, with the atoms held where r²SCAN left them after a search in PBEsol, and corrected for its size", "program": "VASP 6.6.1, with our DFT code for the band gap and the permittivities, and pydefect 0.10.1 for the correction", "known_error": "Only two deep acceptors' levels were checked, which were 0.06 and 0.13 eV deeper than measured; it binds localised holes less deeply than our study in r²SCAN, by up to 2 eV in the widest gaps."}, "notes": ["Charges from +3 to −1 were calculated, in a supercell of 72 atoms whose images lie 9.5 Å apart. There, at one mean-value k-point, away from Γ, VASP relaxed 15 defect structures with PBEsol, and then, with r²SCAN, the best at each charge that the defect held. A relaxation stops, often at its first step in the second functional, once it is predicted to gain under 4 meV more in the first or 8 meV in the second, and that gain is counted. One that runs out of steps may have up to 50 meV left. The size correction (after Kumagai and Oba) uses a static permittivity of 11 to 76 by axis.", "VASP then ran HSE06 on four of the defect's structures and on the perfect cell, with the atoms held. Those are the states that were stable in r²SCAN or might become so, with any other spin that lay lowest in PBEsol but that neither of the two could hold, and the hybrid hasn't tested any other charge. The valence-band top is the perfect cell's highest level, moved by r²SCAN's step from its k-point to the true top, and the gap of 2.3 eV is HSE06's by our DFT code.", "Where Ti has a partly filled d or f shell, its levels are less sure, since its structures and spins come from semilocal functionals, and a hybrid too can misplace such a shell.", "Only the nearest neighbours are listed, so longer bonds may be left out.", "A shallow level's depth isn't the hybrid's own, since the model takes its mass and permittivity from the study in r²SCAN.", "The remaining notes are on the crystal's structure and ground state.", "The gap in r²SCAN is typically 20 to 30% too narrow, by our tests."], "caution": "Some of these results are doubtful; see the notes after them.", "values": {"host_band_gap_eV": 2.31, "stable_charges": [0, -1], "further_charges_may_be_stable": true, "transition_levels": [{"charges": "0/-1", "above_valence_band_eV": 0.02, "below_conduction_band_eV": 2.29, "kind": "shallow acceptor"}]}, "structure": {"cell": {"a": 9.485, "b": 6.153, "c": 5.7, "beta": 117.83}, "sites": [["Mg", "8f", 0.1649, 0.0806, 0.0772], ["Nb", "4e", 0, 0.4106, 0.25], ["N", "4e", 0, 0.0995, 0.25], ["N", "8f", 0.1563, 0.4303, 0.0736]], "relaxed_in": "r²SCAN", "starting_structure": "a calculated one from the Materials Project"}, "ground_state": {"method": "r²SCAN", "program": "our DFT code", "energy_above_hull_meV_per_atom": 0, "magnetic_order": "none"}, "notes_on_the_results": {"notes": ["As the Fermi level rises through the gap, the defect's charge goes from 0 to −1. (0/−1) is shallow: no deeper state of its hole was found, and a hydrogen-like model with a calculated band mass of 0.65 free-electron masses binds it by roughly 0.02 eV. No positive state was found to be stable in the gap (but no starting structure put a second hole into the first one's distortion).", "Counting from the valence-band top, the study from r²SCAN's energies, in the same gap, has (0/−1) at 0.06 eV. That study's energy at a charge of 0 isn't plain r²SCAN's, whose self-interaction tends to spread a carrier. The trapped hole's energy is taken from its orbital, as calculated in the same structure without that carrier.", "At a charge of −1, it has 5 N at 1.88 to 2.16 Å, where Nb had 5 N at 1.91 to 2.15 Å.", "At a charge of +2, HSE06 leaves a force of 0.9 eV/Å, net of any in the perfect cell, on an atom of a localised state that misses being stable by 0.12 eV, so that state might gain up to some tenths of an eV by relaxing."]}, "run_times": {"this_property": ["Our DFT code, r²SCAN single point (12 atoms, 60 k-points): 6 s on 4 vCPUs (Intel Xeon 6975P-C).", "Our DFT code, HSE06 single point with band energies (12 atoms, 60 k-points, bands at 5 k-points): 46 s on 16 vCPUs (AMD EPYC).", "Our DFT code, r²SCAN single point with band energies (12 atoms, 5×5×5 k-mesh, bands at 4 k-points): 9 s on 4 vCPUs (AMD EPYC).", "Our DFT code, r²SCAN DFPT Γ-point phonons, permittivity and Born charges with their ground state (12 atoms, 105 k-points, further k-points of its own for the field's response): 44 s on 16 vCPUs (Intel Xeon).", "pydefect, finite-size charge corrections, 25 runs: 2 to 3 s each on 4 vCPUs (AMD EPYC), summing to 63 s.", "Its runs, timed or not, include those on the perfect crystal, and the semilocal search for the defect's structures."]}}